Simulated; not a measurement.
{"formula": "Ca(IO3)2·H2O", "space_group": "P2_1/c", "property": "elastic stiffness", "method": {"name": "r²SCAN, from the stresses under strains of about 1% with the atoms relaxed, at 0 K", "program": "dft", "known_error": "In our tests of r²SCAN on semiconductors and insulators without moments, the bulk modulus was typically 6% from the measured one (167 crystals), and the shear modulus 4%, mostly too high (57)."}, "notes": ["The constants are the independent ones, in Voigt's notation, with x along a and y in the plane of a and b.", "The first three moduli are a polycrystal's, as Hill's means of Reuss's and Voigt's bounds, and they give the sound speeds and the Debye temperature. The hydrostatic bulk modulus is a single crystal's, in the limit of zero pressure. The minimum conductivity is Cahill's estimate of what vibrations alone would carry in the same solid fully disordered, at high temperature, and isn't the crystal's.", "An elastically stable crystal can still have unstable vibrations.", "The values leave out spin–orbit coupling.", "The remaining notes are on the crystal's structure and ground state.", "The gap in r²SCAN is typically 20 to 30% too narrow, by our tests."], "structure": {"cell": {"a": 8.448, "b": 10.016, "c": 7.552, "beta": 95.05}, "sites": [["Ca", "4e", 0.2127, 0.007, 0.1657], ["H", "4e", 0.2167, 0.0816, 0.785], ["H", "4e", 0.3731, -0.0013, 0.8305], ["I", "4e", 0.0279, 0.6892, 0.0441], ["I", "4e", 0.4874, 0.685, 0.0527], ["O", "4e", 0.0056, 0.6003, 0.8323], ["O", "4e", 0.0206, 0.6407, 0.4592], ["O", "4e", 0.1705, 0.1707, 0.3917], ["O", "4e", 0.3033, 0.0658, 0.8762], ["O", "4e", 0.3382, 0.5624, 0.9775], ["O", "4e", 0.3516, 0.6871, 0.613], ["O", "4e", 0.4633, 0.1208, 0.2237]], "relaxed_in": "r²SCAN", "starting_structure": "a measured one from the Crystallography Open Database"}, "values": {"bulk_modulus_GPa": 34.9, "shear_modulus_GPa": 21.1, "young_modulus_GPa": 52.7, "poisson_ratio": 0.25, "elastically_stable": true, "elastic_constants_GPa": {"C11": 74.5, "C12": 21.5, "C13": 24.2, "C22": 64.2, "C23": 15.8, "C33": 57.1, "C44": 22.2, "C55": 17.6, "C66": 22.1, "C15": 4.8, "C25": 2.6, "C35": -0.2, "C46": 1.0}, "density_g_per_cm3": 4.26, "hydrostatic_bulk_modulus_GPa": 34.5, "bulk_modulus_bounds_GPa": [34.5, 35.4], "shear_modulus_bounds_GPa": [20.8, 21.3], "universal_anisotropy_index": 0.15, "bulk_over_shear_modulus": 1.66, "young_moduli_along_x_y_z_GPa": [59.6, 56.3, 47.7], "linear_compressibilities_along_x_y_z_per_TPa": [6.79, 10.6, 11.7], "longitudinal_sound_speed_km_per_s": 3.85, "transverse_sound_speed_km_per_s": 2.23, "mean_sound_speed_km_per_s": 2.47, "debye_temperature_K": 311, "minimum_lattice_thermal_conductivity_W_per_m_K": 0.82}, "measured": ["Measured: density 4.267 g/cm³ (brüggenite, calculated from X-ray cell).", "Measured: density 4.25 g/cm³."], "ground_state": {"method": "r²SCAN", "program": "dft", "energy_above_hull_meV_per_atom": 3, "magnetic_order": "none"}, "run_times": {"this_property": ["r²SCAN relaxation in a fixed cell for the elastic constants, 9 runs (48 atoms, 36 k-points): from 26 s (4 steps) to 2.0 min (8 steps) on 16 vCPUs, summing to 12 min."]}}